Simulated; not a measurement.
{"formula": "Sr2TaMoO6", "space_group": "I4/m", "property": "orbital make-up of the electronic states", "method": {"name": "r²SCAN+U (U = 2.7 eV on Mo), with Löwdin's projections of the states", "program": "our DFT code", "known_error": "In our tests on eleven compounds of Cr to Ni, VASP's U, which acts on other orbitals than our DFT code's, gave the d states 1 to 9 points more of the valence edge, in one made the lowest empty state another band's, and moved the d states' centre up by up to 0.4 eV and the anion's p down by up to 0.6 in the five where those were compared, while another choice of orbitals often changes a share by 10 to 60% of itself."}, "notes": ["Our DFT code projects the states on free atoms' orbitals, made orthogonal by Löwdin's method, and our own script averages over energy, so counts and shares are approximate.", "A shell's centre is the mean energy of the middle 80% of its filled states, over all its element's atoms, and its marks are the means around their 10% and 90% points. Its count includes its share of the bonds, so a formally empty shell has one too.", "What a shell has below the lowest energy that is counted, as in the 2s bands of N, O and F, is left out, so its count can be short.", "Energies are from the valence-band top, and states are counted down to −12 eV. A shell may have gaps between its marks, so its centre is a mean and needn't be a level. Weight in a distant band can pull a mark far out, and the centre too.", "The U lowers the filled states of the shell that it acts on and raises the empty ones, so these figures depend on its size.", "The shares of the highest filled and the lowest empty state are means over any states that are degenerate with them. Those within 0.3 eV can differ, since a flatter band nearby can outweigh that state.", "The rest of the states lies in shells that aren't named, such as most elements' outer s, or in no orbital, as between the atoms. Most metals' empty p shells aren't projected on, so their neighbours' counts and shares take in part of that weight.", "The empty d shell of Sr is projected on for the shares, and not for the counts.", "The d shell of Sr is wide enough to take in part of the neighbours' states, so its weight in the filled states can be too high.", "These states are calculated without spin–orbit coupling, which would split Ta 5d.", "The remaining notes are on the crystal's structure and ground state.", "The gap in r²SCAN+U may be too narrow, but a U on Mo or W can also open a gap in a crystal that is really a metal.", "r²SCAN+U can choose the wrong magnetic order, or give one to a crystal that really has none."], "caution": "The crystal's structure or ground state is in some doubt; see the notes after the results.", "structure": {"cell": {"a": 5.674, "c": 8.161}, "sites": [["Sr", "4d", 0, 0.5, 0.25], ["Ta", "2a", 0, 0, 0], ["Mo", "2b", 0, 0, 0.5], ["O", "4e", 0, 0, 0.2428], ["O", "8h", 0.194, 0.2902, 0]], "relaxed_in": "r²SCAN+U (U = 2.7 eV on Mo)", "starting_structure": "a calculated one, made by putting other elements into a structure from the Materials Project or the Crystallography Open Database and relaxing it with the learned potential PET-OMat"}, "values": {"filled_shells": {"Ta 5d": {"electrons_per_atom": 2.4, "centre_eV": -5.41, "lower_mark_eV": -6.4, "upper_mark_eV": -3.2}, "Mo 4d": {"electrons_per_atom": 4.1, "centre_eV": -3.18, "lower_mark_eV": -6.2, "upper_mark_eV": -0.4}, "O 2p": {"electrons_per_atom": 5.1, "centre_eV": -4.0, "lower_mark_eV": -6.1, "upper_mark_eV": -2.3}}, "shares_within_0.3_eV_of_the_valence_band_top_percent": {"Mo 4d": 54, "O 2p": 42, "Sr 4d": 1, "Ta 5d": 1, "the rest": 2}, "shares_within_0.3_eV_of_the_conduction_band_bottom_percent": {"Ta 5d": 53, "Mo 4d": 35, "O 2p": 6, "Sr 4d": 5, "the rest": 1}, "shares_of_the_highest_filled_state_percent": {"Mo 4d": 53, "O 2p": 43, "Sr 4d": 1, "Ta 5d": 1, "the rest": 2}, "shares_of_the_lowest_empty_state_percent": {"Ta 5d": 54, "Mo 4d": 37, "Sr 4d": 6, "O 2p": 3, "the rest": 1}}, "ground_state": {"method": "r²SCAN+U", "program": "our DFT code", "energy_above_hull_meV_per_atom": 0, "magnetic_order": "antiferromagnetic"}, "notes_on_the_results": {"notes": ["The remaining notes are on the crystal's structure and ground state.", "The lowest calculated mixture of competing phases rests on the fitted energy of Mo, with which that metal's compounds are usually off by 0.1 eV for each of its atoms, and seldom by over 0.3. Alloys and other metal-rich compounds of Mo are left out in r²SCAN+U, and one of them might lower the mixture."]}, "run_times": {"this_property": ["Our DFT code, r²SCAN+U single point with density of states, 2 runs (20 atoms, 75 k-points, 700-point k-mesh for the density of states, spin-polarised): 46 to 55 s each on 16 vCPUs (AMD EPYC).", "Of these, the runs added for the analysis of the shells (methods run: r²SCAN+U) used 15 vCPU-minutes.", "Of these, the runs added for the analysis of the band edges (methods run: r²SCAN+U) used 12 vCPU-minutes.", "A calculation may also rest on runs that weren't added for it."]}}